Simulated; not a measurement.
{"formula": "Sr4InO5", "space_group": "I4", "property": "relaxed structure and formation energy", "method": {"name": "r²SCAN", "program": "dft", "known_error": "On oxides and halides in our tests, it missed measured formation enthalpies by 0.07 eV per atom and volumes by 1% on average. Its competing phases and elements may have used any of our builds. Put on one zero, their energies agreed within 0.13 meV per atom in nine of ten, but about one magnetic run in fifty ended in another state."}, "notes": ["A learned potential took the relaxation's first steps, and DFT finished it. No distortion of lower symmetry was looked for, except any that an order of spins or orbitals brings, so the crystal may be unstable against one.", "The hull is built from a list of measured and predicted phases of these elements, in the same method. Most of those were relaxed by a learned potential and then loosely by DFT, which in a few left the potential's cell as it was.", "The states at the Fermi level are averaged over about 0.1 eV.", "A label such as O1 counts that element's sites, in the structure's order.", "The formation energy is relative to fcc Sr (ferromagnetic in r²SCAN, unlike the real metal; the moments lower that metal by about 8 meV per Sr atom), tetragonal In and O₂ molecules.", "Our list of phases has no other structure of this formula, so none was compared."], "structure": {"cell": {"a": 8.055, "c": 5.18}, "sites": [["Sr", "8c", 0.1022, 0.2977, 0], ["In", "2a", 0, 0, 0.4924], ["O", "2a", 0, 0, 0.0799], ["O", "8c", 0.0992, 0.3008, 0.4989]], "relaxed_in": "r²SCAN", "before_relaxation": {"source": "a calculated one from the Alexandria database", "space_group": "I4", "cell": {"a": 8.159, "c": 5.201}, "sites": [["Sr", "8c", 0.1029, 0.2985, 0], ["In", "2a", 0, 0, 0.4887], ["O", "2a", 0, 0, 0.0657], ["O", "8c", 0.1004, 0.3026, 0.4997]]}}, "values": {"formation_energy_eV_per_atom": -2.58, "energy_above_hull_meV_per_atom": 125, "cohesive_energy_eV_per_atom": 4.96, "band_gap_eV": 0.0, "states_at_fermi_level_per_eV_per_atom": 0.14, "unenhanced_sommerfeld_coefficient_mJ_per_K2_per_mol_of_atoms": 0.32, "density_g_per_cm3": 5.39, "volume_Å3_per_atom": 16.8, "magnetic_order": "none", "dimensions_of_bonding": 3, "is_polar": true, "nearest_neighbours_Å": {"In–O": 2.14, "Sr–O": 2.53}, "neighbours": {"Sr": "6 O at 2.53 to 2.60 Å [SrO₆ octahedron, angles 81 to 100°]", "In": "5 O (1 at 2.14 and 4 at 2.55 Å) [InO₅ square pyramid; 1 more O at 3.04 Å]", "O1": "1 In at 2.14 Å and 4 Sr at 2.57 Å", "O2": "5 Sr at 2.53 to 2.60 Å and 1 In at 2.55 Å"}, "shortest_distances_of_other_pairs_Å": {"Sr–Sr": 3.59, "Sr–In": 3.59}, "lowest_mixture_of_other_formulas": [{"formula": "SrO", "space_group": "Fm-3m", "share_of_atoms": 0.733, "formation_energy_eV_per_atom": -2.976, "structure_is_from": "the Materials Project"}, {"formula": "SrIn2O4", "space_group": "Pnma", "share_of_atoms": 0.233, "formation_energy_eV_per_atom": -2.242, "structure_is_from": "the Materials Project"}, {"formula": "In", "share_of_atoms": 0.033}], "energy_above_that_mixture_meV_per_atom": 125}, "notes_on_the_results": {"notes": ["Through its 6 O, Sr shares edges with 9 Sr and 2 In, and corners with 5 Sr (Sr–O–Sr 161 to 180°) and 2 In. Through its 5 O, In shares edges with 8 Sr, and corners with 8 Sr.", "No moments survive from a start with parallel spins."]}, "run_times": {"relaxation_and_ground_state": ["The learned potential PET-MAD, first guess at the structure, which DFT may not use (10 atoms): 16 s on 4 vCPUs (Intel Xeon).", "r²SCAN single point, 4 runs (10 atoms): from 8 s (48 k-points, spin-polarised) to 31 s (640 k-points) on 4 vCPUs, summing to 65 s.", "r²SCAN relaxation (10 atoms, 256 k-points, 5 steps): 23 s on 4 vCPUs (Intel Xeon 6975P-C).", "r²SCAN single point with band energies (10 atoms, 256 k-points, bands at 191 k-points): 17 s on 16 vCPUs (Intel Xeon).", "Together these used 11 vCPU-minutes."]}}